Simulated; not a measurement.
{"formula": "Au2AlSn", "space_group": "P2_1/m", "property": "plasma frequency and Fermi velocity", "method": {"name": "r²SCAN", "program": "The DFT code and BoltzTraP2 26.3.1", "known_error": "In our tests on 28 metals, its plasma frequencies missed the measured ones by 13% in the median and were mostly too high, most of all in the magnets Fe and FeSn, at 1.7 and 2.6 times the measured."}, "notes": ["BoltzTraP2 interpolated the bands from 2714 irreducible k-points. The sums over the Fermi surface are at 300 K, without spin–orbit coupling. The plasma frequency is Drude's, unscreened. All electrons are taken to have one mean free path λ, which isn't calculated. Correlations that make electrons heavier are left out."], "values": {"plasma_frequency_eV": 6.28, "rms_fermi_velocity_1e5_m_per_s": 9.77, "resistivity_times_mean_free_path_1e-16_ohm_m2": 13.2, "lowest_plasma_frequency_eV": 5.51, "highest_plasma_frequency_eV": 6.86, "resistivity_times_mean_free_path_along_best_axis_1e-16_ohm_m2": 11.7, "resistivity_times_mean_free_path_along_worst_axis_1e-16_ohm_m2": 15.9}, "structure": {"cell": {"a": 5.486, "b": 4.177, "c": 7.142, "beta": 108.63}, "sites": [["Au", "2e", 0.1808, 0.25, 0.2546], ["Au", "2e", 0.2035, 0.25, 0.8336], ["Al", "2e", 0.6961, 0.25, 0.9277], ["Sn", "2e", 0.7182, 0.25, 0.4289]], "relaxed_in": "r²SCAN", "starting_structure": "a calculated one from the Alexandria database"}, "ground_state": {"method": "r²SCAN", "program": "dft", "energy_above_hull_meV_per_atom": 58, "magnetic_order": "none"}, "notes_on_the_results": {"notes": ["The plasma frequency is 6.86 eV along b, 6.38 along c and 5.51 normal to the bc plane, with a root mean square of 6.28. On their own k-mesh, these sums have 0.31 states per eV and atom at the Fermi level.", "The resistivity times λ is 11.7 × 10⁻¹⁶ Ω m² along b, 12.7 at 4° from c and 15.9 at 4° from the normal to the bc plane, with a harmonic mean of 13.2."]}, "run_times": {"this_property": ["r²SCAN single point with band energies, 8 runs (8 atoms, 294 k-points): from 10 s (bands at 320 k-points) to 29 s (bands at 1,357 k-points) on 16 vCPUs (AMD EPYC), summing to 2.2 min.", "BoltzTraP2, band interpolation and Boltzmann transport, 4 runs (8 atoms, 6 bands): from 13 s (144 irreducible k-points) to 40 s (2,714 irreducible k-points) on 4 vCPUs (Intel Xeon), summing to 82 s.", "Together these used 41 vCPU-minutes."]}}